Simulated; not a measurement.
{"property": "adsorption energy", "adsorbate": "H2O", "adsorbate_name": "water", "adsorbate_formula": "H2O", "surface": "bare IrO₂(110)", "series": ["Adsorption of the hydrides of C, N, O and F on bare IrO₂(110), changing the element", "Adsorption of water and the alcohols, ROH, on bare IrO₂(110), changing the group R", "Adsorption of OHx on bare IrO₂(110), changing the number of H", "Adsorption of oxidants on bare IrO₂(110), changing the oxidant", "Adsorption of H2O on the bare (110) faces of rutile oxides, changing the metal"], "definition": "The energy of the slab with one adsorbate, less those of the relaxed clean slab and the free adsorbate, so that a negative one means binding. It has no zero-point, thermal or spin–orbit term.", "method": "Plane-wave PAW DFT, with a dipole correction and Gaussian smearing of 0.2 eV, extrapolated to none. r²SCAN+rVV10 relaxed the slabs at a cutoff of 570 eV with a shifted 2×2 mesh, and their energies are single points with a Γ-centred 3×3 mesh. rev-vdW-DF2, vdW-DF2 and RPBE each relaxed the lowest structure and its references again, with no search of its own (so a looser form may be lower in it) and with the slab scaled to its own lattice, at 510 eV (570 for vdW-DF2). The free adsorbate is in a box, at Γ with 0.01 eV of smearing. The DFT code's cutoffs are the middle of a smooth edge, and its single points have its search for lower electronic states. The slab's runs have no spin.", "slab": "The slab was cut from the bulk crystal, with 3 trilayers. The lowest is held at the bulk's places. Its cell has 72 O and 36 Ir, and one adsorbate on one side, which is 0.83 per nm².", "search": "The learned potential PET-MAD with D3 and another learned potential proposed poses from 208 starts and 24 further moves. DFT took a few steps in 5 trials, and went on to relax 2. The search was for the whole molecule, and didn't look for its reactions, whose products may lie much lower. Starts were put in contact, so a barrier may lie between the gas and a structure here.", "known_errors": "Against 5 measured energies of small molecules on RuO₂, IrO₂ and TiN, r²SCAN+rVV10 failed our check. It missed them by 0.47 eV on average (41% of their mean), mostly binding too strongly. The other methods' errors in the energies were 31% in rev-vdW-DF2, 17% in vdW-DF2 and 36% in RPBE. Against the RPA on its own structures, on Cu, Ru, Mo and TiN, r²SCAN+rVV10 bound molecules more strongly by 0.42 eV on average (44%, in 38 cases), and atoms and radicals by 0.45 eV (12%, in 17). rev-vdW-DF2 did so by 21% and 13%. In 70 random cases, two searches that were at least as thorough as this one differed by over 0.05 eV in five (by up to 1.2 eV, or about 50%), and in a sixth only one of them found a minimum with the molecule whole. So a lower structure is missed in a few per cent or more. In 25 cases, 1.3 to 2 times the area moved the energy by 0.02 eV on average (1%), and 0.19 at most. On ten metallic faces two more held layers moved CO's and O's energies by 0.06 eV on average (2%), and by 0.13 at most.", "notes": ["This thin slab shears by about 0.2 Å across its rows, which a thick one may not."], "adsorption_energy_eV": {"r²SCAN+rVV10": -1.93, "rev-vdW-DF2": -1.72, "vdW-DF2": -1.42, "RPBE": -1.1}, "agreement": "The 4 functionals agree on the sign. They span 0.83 eV, or 43% of r²SCAN+rVV10's value.", "log10_of_the_desorption_rate_per_s": {"about": "Only an estimate, which takes the binding energy for the barrier. Its prefactor of 1e15 per second is assumed, and could be off by two or three powers of ten. Each 0.1 eV of error in the energy is about another, and r²SCAN+rVV10 mostly binds too strongly, so the true rate is probably higher, and may lie outside the range. A reaction may come first.", "150 °C": {"r²SCAN+rVV10": -8, "range_over_the_functionals": [-8, 2]}, "300 °C": {"r²SCAN+rVV10": -2, "range_over_the_functionals": [-2, 5]}}, "in_r²SCAN+rVV10": {"geometry": {"about": "A bond here is a distance within 0.4 Å of the sum of two covalent radii, or 0.3 Å with H.", "binding": "Its O is bonded to 1 Ir of the surface. It donates 1 hydrogen bond.", "bonds_to_the_surface": {"adsorbate O (which had bonds to 2 H) to surface Ir (which had 5 O among its neighbours)": {"ang": [2.09], "bond_index_ICOBI": [0.38]}}, "hydrogen_bonds_ang": [{"adsorbate O–H···O": 1.54}], "height_of_its_lowest_O_over_the_outermost_O_ang": 0.78, "its_most_changed_bonds_free_and_adsorbed_ang": {"O–H": [[0.96, 1.044], [0.96, 0.965]]}, "angles_free_and_adsorbed_deg": {"at its bonded O": [[104.4], [109.6]]}, "largest_move_in_the_slab_but_for_H_ang": {"O": 0.11}, "shortest_distance_to_its_periodic_images_ang": 10.15}, "parts_of_the_energy_eV": {"straining_the_slab": 0.12, "straining_the_adsorbate": 0.18, "joining_the_two_in_those_shapes": -2.23}, "rVV10's_term_within_the_whole_eV": -0.17, "bader_charges_e": {"net_on_the_adsorbate's_atoms": 0.13, "at_its_closest_bonds_before_and_after": {"adsorbate O (which had bonds to 2 H)": [-1.14, -1.14], "surface Ir (which had 5 O among its neighbours)": [1.64, 1.76]}}, "dipole_of_the_free_adsorbate_debye": 1.84, "work_function_clean_and_covered_eV": [6.08, 5.69], "d_band_centre_of_the_clean_site_from_the_fermi_level_eV": {"Ir": -1.92}, "vibrations": {"about": "Harmonic and unscaled. The slab is fixed. Modes against the surface are rough, and those under 100 cm⁻¹ aren't listed.", "free_per_cm": [3914, 3808, 1639], "adsorbed_per_cm": [3777, 2278, 1576, 1130, 805, 505, 420, 197, 189], "change_of_zero_point_energy_on_adsorption_eV": 0.09}, "other_relaxed_structures": [{"binding": "Its O is bonded to 1 Ir of the surface. It donates 1 hydrogen bond.", "closest_bonds": ["adsorbate O (which had bonds to 2 H) to surface Ir (which had 5 O among its neighbours), 2.10 Å"], "energy_from_the_same_zero_eV": -1.8}], "structure": {"about": "In Å, from the slab's nearest atom, with z along the outward normal.", "cell_ang": [[11.395, 0.0, 0.0], [-4.374, 10.522, 0.0], [0.0, 0.0, 26.0]], "adsorbate": ["O 1.43 1.97 0.75", "H 1.01 2.65 1.29", "H 0.79 1.16 0.65"], "nearest_atoms_of_the_slab": ["O 0.00 0.00 0.00", "Ir 1.66 2.48 -1.26", "O 2.33 0.61 -1.33", "O -0.33 2.39 -1.31", "Ir 1.25 -1.00 -1.21", "Ir -1.41 0.77 -1.20", "O 1.02 4.38 -1.13", "O 3.65 2.63 -1.15", "O -0.08 -0.12 -2.42", "O 2.57 -1.84 -0.04", "O -2.68 1.68 -0.04", "Ir -0.96 4.26 -1.31", "O 3.44 5.15 -0.03", "Ir 4.30 0.75 -1.30"]}}, "as_the_other_functionals_relaxed_it": {"rev-vdW-DF2": {"lattice_longer_by_percent": 0.6, "bond_from_its_O_to_Ir_ang": 2.1}, "vdW-DF2": {"lattice_longer_by_percent": 3.3, "bond_from_its_O_to_Ir_ang": 2.19}, "RPBE": {"lattice_longer_by_percent": 1.7, "bond_from_its_O_to_Ir_ang": 2.15}}, "orbital_levels_from_the_vacuum_eV": {"about": "An empty level within 1.2 eV of the vacuum is left out.", "r²SCAN+rVV10": {"free_adsorbate": {"highest_filled": -7.59}}}, "runs_below": "They are those on the slab with its adsorbate, and any that ran out of memory. The references' had like inputs, and are left out with their warnings. The first steps were stopped after six on purpose, which the DFT code can call a failure.", "run_times": ["relaxations with a learned potential, and not DFT (111 atoms): 11 s on one shared H100.", "search for poses with the learned potential PET-MAD-S 1.6.0 and D3 (111 atoms): 1,201 s on 16 vCPUs (AMD EPYC).", "r²SCAN+rVV10 first steps from several poses in the DFT code, 2 runs (111 atoms): 313 to 961 s each on 8 vCPUs (AMD EPYC).", "r²SCAN+rVV10 relaxation, 2 runs (111 atoms): 333 to 613 s each on 8 vCPUs (Intel Xeon).", "r²SCAN+rVV10 forces at displaced structures, for vibrations, in the DFT code (111 atoms): 1,526 s on 8 vCPUs (AMD EPYC).", "run in the DFT code that needed more memory, 2 runs: 406 to 822 s each on 8 vCPUs (AMD EPYC, Intel Xeon).", "r²SCAN+rVV10 single point (111 atoms): 565 s on 16 vCPUs (AMD EPYC).", "r²SCAN+rVV10 single point (111 atoms): 540 s on 8 vCPUs (AMD EPYC).", "rev-vdW-DF2 relaxation (111 atoms): 246 s on 8 vCPUs (AMD EPYC).", "rev-vdW-DF2 single point (111 atoms): 145 s on 8 vCPUs (AMD EPYC).", "vdW-DF2 relaxation (111 atoms): 327 s on 8 vCPUs (AMD EPYC).", "vdW-DF2 single point (111 atoms): 107 s on 16 vCPUs (AMD EPYC).", "RPBE relaxation (111 atoms): 270 s on 8 vCPUs (AMD EPYC).", "RPBE single point (111 atoms): 174 s on 8 vCPUs (AMD EPYC)."]}